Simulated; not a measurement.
{"formula": "CaCu3O4", "space_group": "Cmmm", "property": "electronic permittivity and Born charges", "method": {"name": "HSE06 perturbation theory, with the ions held, on the structure from r²SCAN, in its magnetic order", "program": "dft", "known_error": "In our tests of HSE06 on 15 magnetic insulators, beside four in which it gave no value or didn't finish, the electronic permittivity was typically 6% from the measured one, and no crystal's mean error was much over 10%, except in two compounds of Eu, whose values were 20 and 51% too high."}, "notes": ["The indices and the reflectance, at normal incidence, hold well below the gap and above the vibrations, and the polarisability is by Clausius and Mossotti's relation. A single permittivity is a mean over directions, and the single index and the reflectance follow from the mean electronic permittivity. The principal indices are listed lowest first, and the birefringence is their spread.", "Tensors have x along a and y in the plane of a and b, and a Born tensor is that of the atom at its site's listed position, with a row for each direction of the field. An element's sites are numbered in the structure's order.", "The structure's stability wasn't tested in HSE06.", "The remaining notes are on the crystal's structure and ground state.", "r²SCAN can choose the wrong magnetic order, or give one to a crystal that really has none."], "caution": "Some of these results are doubtful; see the notes after them.", "values": {"electronic_permittivity": 4.64, "refractive_index": 2.15, "principal_refractive_indices": [1.794, 2.311, 2.316], "birefringence": 0.522, "reflectance_below_the_gap": 0.134, "electronic_polarisability_Å3_per_formula_unit": 12.6, "electronic_permittivity_tensor": [[5.34, 0, 0], [0, 5.36, 0], [0, 0, 3.22]], "born_charges_e": [{"site": "Ca", "mean": 2.59, "tensor": [[2.53, 0, 0], [0, 2.54, 0], [0, 0, 2.7]]}, {"site": "Cu1", "mean": 1.92, "tensor": [[2.35, 0, 0], [0, 2.78, 0], [0, 0, 0.63]]}, {"site": "Cu2", "mean": 1.82, "tensor": [[2.46, 0, 0], [0, 2.31, 0], [0, 0, 0.69]]}, {"site": "O", "mean": -2.04, "tensor": [[-2.45, 0.4, 0], [0.11, -2.49, 0], [0, 0, -1.18]]}]}, "structure": {"cell": {"a": 5.421, "b": 10.829, "c": 3.271}, "sites": [["Ca", "2a", 0, 0, 0], ["Cu", "2c", 0.5, 0, 0.5], ["Cu", "4j", 0, 0.2505, 0.5], ["O", "8q", 0.2468, 0.1237, 0.5]], "relaxed_in": "r²SCAN", "starting_structure": "a calculated one from the Alexandria database"}, "ground_state": {"method": "r²SCAN", "program": "dft", "energy_above_hull_meV_per_atom": 67, "magnetic_order": "antiferromagnetic"}, "notes_on_the_results": {"notes": ["Where the gap without exact exchange is narrow or closed, as it is here, HSE06's electronic permittivity can be far off.", "The remaining notes are on the crystal's structure and ground state.", "The crystal lies 67 meV per atom above another structure of this formula, one from the Materials Project in space group Pm-3n.", "Without a U, the gap in r²SCAN of a compound with moments on an open d shell can be several times too narrow."]}, "run_times": {"this_property": ["HSE06 single point (16 atoms, 48 k-points, spin-polarised): 23 s on 16 vCPUs (AMD EPYC).", "HSE06 DFPT permittivity and Born charges with their ground state (16 atoms, 48 k-points, further k-points of its own for the field's response, spin-polarised): 4.0 min on 32 vCPUs (AMD EPYC).", "Together these used 2.2 vCPU-hours."]}}